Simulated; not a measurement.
{"formula": "C11H13N3O3", "space_group": "P2_1", "property": "spin–orbit splittings at the band edges", "method": {"name": "r²SCAN with spin–orbit coupling", "program": "dft", "known_error": "In our tests on 11 semiconductors with no atom heavier than tellurium, r²SCAN's split-off energies were typically 5% under the measured ones (in Carrier and Wei, arXiv:cond-mat/0403409), while its gaps are usually too narrow, and its spin splittings have had only one test against measurement (Sakano et al., arXiv:1205.3005)."}, "notes": ["The bands, and so the gap, were made self-consistent with spin–orbit coupling, with no atom moved.", "Coordinates of k are in the reciprocal axes of the conventional cell.", "The remaining notes are on the crystal's structure and ground state.", "In a crystal of molecules, the gap in r²SCAN+rVV10 was typically 35 to 45% narrower than by G₀W₀ in our tests."], "values": {"r²SCAN_gap_without_the_coupling_eV": 2.98, "r²SCAN_gap_with_the_coupling_eV": 2.98, "valence_top_at": "Γ", "conduction_bottom_at": "zone-boundary point k = (0.5, 0, −0.5)", "valence_spin_splitting_meV": 0, "valence_spin_splitting_coefficient_α_eV_Å": "under 0.05", "conduction_spin_splitting_meV": 0, "conduction_spin_splitting_coefficient_α_eV_Å": "under 0.05"}, "structure": {"cell": {"a": 3.845, "b": 13.764, "c": 10.235, "beta": 93.92}, "sites": [["C", "2a", 0.0122, 0, 0.3929], ["C", "2a", 0.0806, 0.0818, 0.3201], ["C", "2a", 0.1407, 0.334, 0.0987], ["C", "2a", 0.1623, 0.4267, 0.1515], ["C", "2a", 0.2138, 0.8996, 0.2375], ["C", "2a", 0.2225, 0.0716, 0.1987], ["C", "2a", 0.2928, 0.2562, 0.1697], ["C", "2a", 0.2919, 0.1563, 0.116], ["C", "2a", 0.2932, 0.9767, 0.1585], ["C", "2a", 0.4511, 0.2769, 0.2934], ["C", "2a", 0.4611, 0.3718, 0.3381], ["H", "2a", -0.011, 0.2935, 0.5811], ["H", "2a", 0.0064, 0.3221, 0.004], ["H", "2a", 0.0262, 0.1522, 0.3606], ["H", "2a", 0.0478, 0.4886, 0.0984], ["H", "2a", 0.0969, 0.5075, 0.5124], ["H", "2a", 0.1861, 0.1926, 0.5994], ["H", "2a", 0.2658, 0.8257, 0.2077], ["H", "2a", 0.2949, 0.6676, 0.3558], ["H", "2a", 0.4185, 0.5647, 0.2994], ["H", "2a", 0.4129, 0.9637, 0.0674], ["H", "2a", 0.4127, 0.8887, 0.5665], ["H", "2a", 0.4307, 0.7209, 0.6443], ["H", "2a", 0.4699, 0.1795, 0.8326], ["O", "2a", 0.0201, 0.7238, 0.4441], ["O", "2a", 0.4273, 0.211, 0.9193], ["O", "2a", 0.4785, 0.6356, 0.3064], ["N", "2a", 0.0742, 0.9097, 0.3532], ["N", "2a", 0.3231, 0.4462, 0.2688], ["N", "2a", 0.354, 0.1347, 0.9965]], "relaxed_in": "r²SCAN+rVV10", "starting_structure": "a measured one from the Crystallography Open Database"}, "ground_state": {"method": "r²SCAN+rVV10", "program": "dft", "energy_above_hull_meV_per_atom": 243, "magnetic_order": "none"}, "notes_on_the_results": {"notes": ["Without the coupling, neither edge is a threefold level that lies clear of the other bands, so no split-off energy is given.", "Spins at the valence edge: the band's two branches lie within 1 meV of each other. Near Γ they have no splitting that is linear in k, or one with a coefficient under 0.05 eV Å.", "Spins at the conduction edge: the band's two branches lie within 1 meV of each other. Near the zone-boundary point k = (0.5, 0, −0.5) they have no splitting that is linear in k, or one with a coefficient under 0.05 eV Å.", "The remaining notes are on the crystal's structure and ground state.", "Its volume ends 6% smaller than in the measured structure from which it began. The calculation leaves out thermal and zero-point expansion."]}, "run_times": {"this_property": ["r²SCAN single point, 2 runs (60 atoms): 12 s (20 k-points) and 23 s (80 k-points) on 16 vCPUs (AMD EPYC).", "r²SCAN single point with band energies, 2 runs (60 atoms, 20 k-points): 12 s (bands at 20 k-points) and 16 s (bands at 55 k-points) on 16 vCPUs (AMD EPYC).", "r²SCAN+SOC single point with band energies (60 atoms, 20 k-points, with a search for the band edges over many further k-points): 2.3 min on 16 vCPUs (Intel Xeon).", "Together these used 54 vCPU-minutes."]}}